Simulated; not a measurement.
{"formula": "AgBO2", "space_group": "Cc", "property": "point defect", "of": {"defect": "interstitial H"}, "method": {"name": "r²SCAN supercell at one k-point, searched from several starting structures in PBEsol, corrected for its size, and set against HSE06's band edges", "program": "VASP 6.6.1, with our DFT code for the band edges and the permittivity, and pydefect 0.10.1 for the correction", "known_error": "This sort of defect wasn't checked systematically, but donors' levels deeper than 0.1 eV were 0.4 eV from measured ones on average, and anion vacancies' 0.6 eV; formation energies were 0.5 eV off for Schottky and Frenkel pairs, nearly all in halides, and a like calculation of neutral oxygen vacancies was 0.8 eV off."}, "notes": ["Charges from +1 to −1 were calculated, in a supercell of 72 atoms whose images lie 10.4 Å apart. There, at one mean-value k-point, away from Γ, VASP relaxed twelve defect structures with PBEsol, and then, with r²SCAN, the best at each charge that the defect held. A relaxation stops, often at its first step in the second functional, once it is predicted to gain under 4 meV more in the first or 8 meV in the second, and that gain is counted. One that runs out of steps may have up to 50 meV left. The size correction (after Kumagai and Oba) uses a static permittivity of 4.4 to 7.5 by axis.", "Only its likeliest places were calculated, so a lower one may have been missed. Only the nearest neighbours are listed, so longer bonds may be left out.", "The remaining notes are on the crystal's structure and ground state.", "r²SCAN puts Cu's and Ag's filled d levels too high, so such a compound's gap is typically 0.8 to 1.5 eV too narrow, and can close."], "caution": "Some of these results are doubtful; see the notes after them.", "structure": {"cell": {"a": 4.263, "b": 12.31, "c": 4.413, "beta": 99.51}, "sites": [["Ag", "4a", 0, 0.2405, 0], ["B", "4a", 0.1445, 0.0493, 0.6115], ["O", "4a", 0.0832, 0.0366, 0.2938], ["O", "4a", 0.2612, 0.1445, 0.7315]], "relaxed_in": "r²SCAN", "starting_structure": "a calculated one from the Open Quantum Materials Database"}, "values": {"stable_charges": null, "transition_levels": null, "formation_energy_with_fermi_level_at_valence_band_top_eV": null, "formation_energy_with_fermi_level_in_mid_gap_eV": null}, "ground_state": {"method": "r²SCAN", "program": "our DFT code", "energy_above_hull_meV_per_atom": 63, "magnetic_order": "none"}, "notes_on_the_results": {"notes": ["The band edges are HSE06's, by our DFT code, 2.8 eV apart. Aligned by the mean electrostatic potential, HSE06's valence-band top lies 0.68 eV below r²SCAN's, and its conduction-band bottom 0.42 eV above r²SCAN's, whose gap is 1.68 eV with the supercell's settings. Unless it is said below, a deep level stays put while those edges move, so its depth changes by that edge's shift.", "The defect's levels aren't settled, since at a charge of +1 and −1 a run didn't finish or didn't settle.", "The study goes on without counting those runs of the defect, so none of the numbers below is settled. As the Fermi level rises through the gap, the defect's charge goes from +1 to 0, then −1. (+1/0) lies 1.31 eV above the valence-band top and 1.46 eV below the conduction-band bottom. (0/−1) lies 1.64 eV above the valence-band top and 1.14 eV below the conduction-band bottom.", "At a charge of +1, it has 1 O at 1.01 Å. At a charge of 0, with one unpaired electron and 42% of the atoms' spin on two Ag, it has 1 O at 0.98 Å, and one O atom has moved 0.9 Å off its site. At a charge of −1, it has 3 Ag at 1.79 to 1.87 Å, and 2 O atoms have moved 1.1 to 1.2 Å away from it.", "Formation energy, not settled: 2.12 eV with the Fermi level in mid-gap (0.80 eV at the valence-band top and 0.98 eV at the conduction-band bottom), with a chemical potential, counted from the element at 0 K, of −1.41 eV for H, in equilibrium with solid Ag₃B₅O₉ from the Materials Project, solid Ag₃BO₃ from the Materials Project, solid Ag₃O from the Materials Project and solid H₃BO₃ from the Materials Project. By these energies the crystal can't form from O₂ at 1000 K and 1 bar (−1.10 eV for O), so, of the growths that its competing phases allow, the one that needs the least of that gas is taken, whether or not it is the best. Steam and other gaseous compounds are counted only as solids at 0 K, so in a crystal that hydrogen reduces easily the true energy is higher. These energies put the crystal 63 meV per atom above its competing phases of other formulas, so it is taken as level with them, which narrows the chemical potentials' range or fixes them. From H₂ gas at 1000 K and 1 bar, whatever else that would form, H⁺ costs 0.10 eV with the Fermi level at the valence-band top.", "At a charge of +1 the defect can capture an electron from the conduction-band bottom, which frees 1.46 eV. Its luminescence isn't settled, since its levels aren't, so these numbers are only for information. The atoms then move, by 7.6 amu^½ Å in mass-weighted distance, and give 0.86 eV to phonons, so the emission peaks at 0.60 eV. Of that relaxation, 0.20 eV is the correction for the cell's size, mostly for the ions' polarisation beyond it. The motion and its forces are only those within the cell. By the forces that set off that motion, the phonons' mean energy is 40 meV, and so the Huang–Rhys factor is 21. That makes the band 0.44 eV wide at half its height in the cold, and 0.54 eV at 300 K. The two states' parabolas cross 0.11 eV up, which is the classical barrier to capture without light. Any error in HSE06's gap passes into these energies.", "At a charge of +1 and −1 at least one starting structure didn't settle, or rearranged the whole cell, and is left out.", "These further numbers aren't settled. Another state at a charge of −1 isn't counted, since the whole cell rearranged. If it is counted, then by r²SCAN's own states, at +1, 0 and −1, (0/−1) lies 1.37 eV above the valence-band top. The formation energy in mid-gap is then 2.10 eV, under the conditions of growth that favour the defect most.", "The remaining notes are on the crystal's structure and ground state.", "Another structure of this formula, one from the Materials Project in space group Pbcn, lies 63 meV per atom below the crystal."]}, "run_times": {"this_property": ["Our DFT code, r²SCAN single point (8 atoms, 80 k-points): 17 s on 4 vCPUs (AMD EPYC 7R43).", "Our DFT code, HSE06 single point (8 atoms, 80 k-points): 35 s on 16 vCPUs (AMD EPYC).", "Our DFT code, r²SCAN single point with band energies (8 atoms, 240 k-points, bands at 4 k-points): 17 s on 4 vCPUs (AMD EPYC).", "Our DFT code, r²SCAN DFPT Γ-point phonons, permittivity and Born charges with their ground state (8 atoms, 135 k-points, further k-points of its own for the field's response): 34 s on 16 vCPUs (AMD EPYC).", "pydefect, finite-size charge corrections, 14 runs: 2 to 3 s each on 4 vCPUs, summing to 30 s.", "Its runs, timed or not, include those on the perfect crystal, and any on an element, but not those behind its hull of competing phases."]}}